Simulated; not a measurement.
{"formula": "Sr3DyRhO6", "space_group": "R-3c", "property": "dielectric response", "method": {"name": "r²SCAN perturbation theory, at 0 K", "program": "our DFT code", "known_error": "In our tests against measurements, in r²SCAN, electronic permittivities under 5, in transition metals' compounds, were typically 10% off (4 crystals), and static ones under 20 were 4% off (85, mostly measured at room temperature); in oxides with 4f in the core, three electronic ones were within 7% and four static ones under 30 were 1 to 22% off."}, "notes": ["The indices and the reflectance, at normal incidence, hold well below the gap and above the vibrations, and the polarisability is by Clausius and Mossotti's relation. A single permittivity is a mean over directions, and the single index and the reflectance follow from the mean electronic permittivity. The principal indices are listed lowest first, and the birefringence is their spread.", "Tensors have x along a and y in the plane of a and b, and a Born tensor is that of the atom at its site's listed position, with a row for each direction of the field.", "The listed frequencies are harmonic, at Γ and transverse, with each degenerate set given once. Stability away from Γ wasn't calculated.", "The remaining notes are on the crystal's structure and ground state.", "Dy is calculated as trivalent, with its 4f electrons held in the core, so their moment and levels are left out. Its PAW file is pslibrary's, regenerated with an added f projector that was set by agreement with VASP.", "The gap in r²SCAN is usually too narrow, but the 4f levels that are left out, above all Pr's and Tb's, can really lie inside a wide gap, and make the real one narrower still."], "structure": {"cell": {"a": 9.777, "c": 11.318}, "sites": [["Sr", "18e", 0.3695, 0, 0.25], ["Dy", "6a", 0, 0, 0.25], ["Rh", "6b", 0, 0, 0], ["O", "36f", 0.0224, 0.1789, 0.3876]], "relaxed_in": "r²SCAN", "starting_structure": "a calculated one from the Materials Project"}, "values": {"static_permittivity": 13.3, "electronic_permittivity": 4.44, "ionic_permittivity": 8.88, "refractive_index": 2.11, "principal_refractive_indices": [2.042, 2.042, 2.234], "birefringence": 0.192, "reflectance_below_the_gap": 0.127, "electronic_polarisability_Å3_per_formula_unit": 19.9, "static_permittivity_tensor": [[12.4, 0, 0], [0, 12.4, 0], [0, 0, 15.1]], "electronic_permittivity_tensor": [[4.17, 0, 0], [0, 4.17, 0], [0, 0, 4.99]], "born_charges_e": [{"site": "Sr", "mean": 2.63, "tensor": [[2.66, 0, 0], [0, 2.89, 0.37], [0, 0.26, 2.34]]}, {"site": "Dy", "mean": 3.55, "tensor": [[2.23, 0, 0], [0, 2.23, 0], [0, 0, 6.19]]}, {"site": "Rh", "mean": 1.41, "tensor": [[1.28, -0.04, 0], [0.04, 1.28, 0], [0, 0, 1.66]]}, {"site": "O", "mean": -2.14, "tensor": [[-1.66, 0.42, -0.17], [0.34, -2.29, 0.35], [-0.22, 0.39, -2.48]]}], "infrared_active_frequencies_cm-1": [114, 125, 132, 145, 161, 168, 187, 225, 247, 306, 345, 380, 398, 412, 453, 486, 527], "permittivity_that_each_adds": [0.07, 0.01, 0.25, 0.08, 0.17, 3.14, 0.83, 1.77, 0.1, 0.1, 0.16, 0.0, 0.96, 0.09, 0.21, 0.66, 0.27], "other_optical_frequencies_cm-1": [95, 112, 119, 122, 142, 154, 169, 186, 200, 211, 218, 224, 260, 288, 316, 369, 388, 389, 482, 486, 518, 536, 537, 550, 581], "highest_polar_longitudinal_frequency_cm-1": 598}, "ground_state": {"method": "r²SCAN", "program": "our DFT code", "energy_above_hull_meV_per_atom": 0, "magnetic_order_without_4f_moments": "none"}, "notes_on_the_results": {"notes": ["Of the 8.88 that the ions add to the mean permittivity, 3.14 comes from the vibration at 168 cm⁻¹ (kinetic energy 47% Sr, 34% Rh and 17% O), 1.77 from that at 225 cm⁻¹ (34% Dy, 32% Rh and 29% O) and 0.96 from that at 398 cm⁻¹ (76% O and 22% Rh). The lowest vibration that adds 0.1 or more is at 132 cm⁻¹ (74% Sr and 13% Dy), and adds 0.25. The polar vibrations' mean frequency, weighted by what each adds and taken over inverse squares, is 205 cm⁻¹.", "The lowest optical vibration's kinetic energy is 64% Dy and 28% Sr, and the highest one's 100% O.", "The structure's symmetry forbids piezoelectricity."]}, "run_times": {"this_property": ["Our DFT code, r²SCAN DFPT Γ-point phonons, permittivity and Born charges with their ground state (22 atoms, 54 k-points, 96-point k-mesh for the field's response in a reduced basis): 6.0 min on 16 vCPUs (AMD EPYC)."]}}